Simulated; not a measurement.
{"formula": "ErFe2Si2", "space_group": "I4/mmm", "property": "magnetic moments under pressure", "method": {"name": "r²SCAN, from cells of slightly less and more volume with the shape and atoms relaxed, at 0 K", "program": "our DFT code", "known_error": "In our tests of r²SCAN on three strongly magnetic metals, the net moment's fall with pressure was within 12% of the measured one in two of them, but three times too small in YFe₂, and in 29 crystals whose d ln m/d ln V was 1 or more, another meta-GGA found no magnetic order in half, and typically differed by a factor of two in the rest; none of those tests used our PAW files with 4f in the core."}, "notes": ["The remaining notes are on the crystal's structure and ground state.", "Er is calculated as trivalent, with its 4f electrons held in the core, so their moment and levels are left out. Its PAW file is pslibrary's, regenerated with an added f projector that was set by agreement with VASP.", "r²SCAN can give a metal moments that are too large, or that the real one lacks, and can choose the wrong order."], "values": {"log_moment_slope_with_log_volume": 0.74, "hydrostatic_bulk_modulus_GPa": 130}, "structure": {"cell": {"a": 3.83, "c": 10.421}, "sites": [["Er", "2a", 0, 0, 0], ["Fe", "4d", 0, 0.5, 0.25], ["Si", "4e", 0, 0, 0.3867]], "relaxed_in": "r²SCAN", "starting_structure": "a calculated one from the Materials Project"}, "ground_state": {"method": "r²SCAN", "program": "our DFT code", "energy_above_hull_meV_per_atom": 0, "magnetic_order_without_4f_moments": "ferromagnetic"}, "notes_on_the_results": {"notes": ["With 2% less and more volume (steps of 0.02 in ln V), and the shape and atoms relaxed, in the same magnetic order, the pressure changes by +2.71 and −2.51 GPa, which is a bulk modulus of 130 GPa. Each 1% of volume changes a by 0.35% and c by 0.29%.", "The integral of the spin density's size, which is 1.17 μB per atom, changes by −1.53% when squeezed and by +1.43% when stretched, so d ln m/d ln V is 0.74. The net moment changes by −0.059 and +0.050 μB per formula unit."]}, "run_times": {"this_property": ["Our DFT code, r²SCAN relaxation in a fixed cell, 5 runs (5 atoms, 1,125 k-points, spin-polarised): from 8 s (1 step) to 13 s (3 steps) on 16 vCPUs (AMD EPYC), summing to 55 s."]}}